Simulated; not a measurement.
{"material": "amorphous In₅₃Zn₄₇ oxide", "family": "amorphous oxide semiconductors", "design": {"base": "In", "second": "Zn", "second_percent": 47, "third": null, "third_percent": 0, "fourth": null, "fourth_percent": 0}, "nominal_atomic_percent": {"In": 23.4, "O": 55.85, "Zn": 20.75}, "method": "One cell of this glass, which learned potentials quenched from the melt and DFT then relaxed. One cell's values scatter about the glass's. Springs kept the hot anions from pairing. So fast a quench leaves more disorder than a real glass has, and the composition may really crystallise or unmix. VASP then calculated the cells in r²SCAN+rVV10 at one k-point, without spin. A cell counts as relaxed if no force is over 0.15 eV/Å. A learned potential proposes how the ions follow a strain or a field, and directions in which it slides are pinned. That can leave one cell's modulus a fifth too high. The moduli are Voigt's averages, an upper bound. Neighbours are counted within 1.32 times the cation's usual distance to its three nearest anions, and their means are over the cations. The mean bond length averages each kind of bond's median. The formation energy is from the elements' crystals and molecules, whose runs had their own cutoff and k-meshes, with no correction. The electrons' responses are plain r²SCAN's. The spectrum is of independent electrons on a finer mesh, with the empty bands raised by HSE06's shift. Tauc's line is fitted where α is 30,000 to 200,000 per cm, and no gap is given where it ends well below the cells' lowest transitions. The index is at 633 nm, from ε∞ in a finite field, with that spectrum's dispersion.", "check_against_measurements": {"summary": "Against measurements on dense films and bulk glasses of oxides and oxynitrides, this method's mean error, and its root-mean-square error in a change, were: density 1% low and 5% (45 cases); Young's modulus 18% low and 21% (29 cases); index 1% high and 3% (34 cases); dielectric constant κ 3% low and 37% (76 cases); Tauc gap 13% low and 23% (31 cases, and 1 with no value). Over amorphous materials of all sorts, they were 1% high and 2% for 50 bond lengths, and 1% high and 13% for 53 coordination numbers. No formation energy or thermal conductivity was compared.", "properties": {"density": {"bar": "met", "least_change_taken_as_resolved": "12%"}, "Young's modulus": {"bar": "missed, with an error in a change of 21% (23% among films), against a bar of 11% and 64% for predicting no change", "least_change_taken_as_resolved": "26%"}, "refractive index": {"bar": "missed, with an error in a change of 4.1% among films, against a bar of 3.5% and 19% for predicting no change", "least_change_taken_as_resolved": "7%"}, "dielectric constant κ": {"bar": "missed, with an error in a change of 37% (45% among films), against a bar of 15% and 90% for predicting no change", "least_change_taken_as_resolved": "57%"}, "mean bond length": {"bar": "missed, with an error in a change of 2.7% among films, against a bar of 2% and 22% for predicting no change", "least_change_taken_as_resolved": "4%"}, "mean coordination number": {"bar": "missed, with an error in a change of 13% (15% among films), against a bar of 10% and 69% for predicting no change", "least_change_taken_as_resolved": "17%"}}}, "atoms_in_the_cell": {"In": 24, "O": 57, "Zn": 21}, "density_g_per_cm3": 6.484, "youngs_modulus_gpa": 117.952, "mean_coordination": 5.0, "mean_bond_length_angstrom": 2.09, "formation_energy_ev_per_atom": -1.687, "bulk_modulus_gpa": 129.724, "shear_modulus_gpa": 43.736, "failures": [], "structure_from_the_learned_potential": {"cubic_cell_side_angstrom": 10.903, "positions_angstrom": {"In": [[0.641, 6.27, 9.431], [10.177, 0.145, 7.619], [6.83, 4.77, 1.31], [1.545, 4.978, 4.022], [9.206, 8.68, 10.014], [8.881, 8.034, 6.891], [7.543, 2.33, 7.467], [4.801, 5.663, 3.886], [6.259, 7.88, 1.11], [10.847, 3.275, 8.347], [0.035, 0.804, 10.713], [1.238, 9.039, 10.896], [6.16, 10.739, 2.927], [8.342, 5.372, 9.042], [5.376, 2.649, 10.254], [0.005, 3.873, 0.747], [9.155, 5.796, 3.452], [6.446, 10.309, 9.36], [3.802, 2.816, 2.567], [2.581, 6.003, 6.789], [0.629, 8.686, 4.58], [3.416, 6.111, 0.855], [3.823, 0.867, 7.913], [3.54, 0.427, 4.783]], "O": [[10.621, 1.973, 1.708], [2.129, 7.752, 1.482], [4.608, 7.374, 10.484], [7.37, 6.373, 2.531], [7.756, 1.13, 3.51], [9.997, 9.982, 0.628], [6.106, 0.767, 7.655], [5.688, 8.883, 7.882], [8.959, 1.312, 6.199], [1.751, 10.808, 1.004], [9.718, 7.106, 8.574], [10.179, 7.765, 3.168], [10.832, 9.166, 6.522], [2.603, 9.381, 4.089], [8.514, 6.62, 5.228], [8.55, 9.776, 8.301], [1.989, 7.954, 9.253], [3.713, 2.12, 0.622], [8.437, 3.461, 1.052], [7.136, 6.124, 10.593], [4.16, 10.483, 9.583], [9.05, 3.953, 7.237], [1.318, 4.918, 7.981], [9.461, 1.618, 9.198], [4.563, 5.481, 7.831], [3.674, 2.116, 6.169], [3.464, 4.8, 5.293], [5.042, 1.495, 3.577], [7.302, 9.019, 10.704], [7.087, 3.488, 9.203], [0.692, 1.692, 7.242], [7.338, 6.423, 7.544], [5.495, 7.194, 5.123], [10.652, 7.424, 0.091], [3.265, 7.908, 7.024], [6.446, 3.542, 6.03], [0.952, 2.59, 10.176], [2.799, 10.5, 6.673], [4.952, 4.569, 0.204], [7.408, 9.07, 2.685], [1.836, 5.054, 10.871], [3.931, 2.791, 8.77], [4.677, 7.088, 2.34], [10.095, 4.644, 9.877], [3.047, 4.784, 2.597], [5.234, 10.037, 4.838], [5.703, 4.001, 2.979], [1.395, 6.754, 5.064], [0.02, 5.137, 2.436], [4.768, 9.873, 1.614], [6.632, 1.072, 10.726], [0.538, 10.25, 9.188], [0.561, 3.641, 5.16], [8.612, 3.787, 4.044], [2.244, 1.701, 3.674], [7.932, 9.37, 5.52], [10.508, 10.449, 3.689]], "Zn": [[0.409, 6.97, 1.83], [3.973, 8.495, 8.978], [6.613, 2.717, 4.227], [0.898, 0.687, 2.711], [5.56, 7.067, 7.12], [7.168, 7.918, 4.29], [8.879, 0.006, 4.724], [4.576, 3.765, 6.795], [9.333, 9.394, 2.345], [8.182, 2.235, 10.478], [2.671, 3.424, 10.1], [9.717, 3.04, 5.502], [8.94, 2.384, 2.624], [1.648, 9.194, 7.633], [7.682, 5.089, 6.117], [3.477, 8.734, 2.494], [1.795, 2.382, 5.81], [5.419, 5.819, 9.551], [6.36, 10.081, 6.446], [3.664, 0.158, 0.496], [3.968, 8.608, 5.398]]}}, "structure_relaxed_by_dft": {"cubic_cell_side_angstrom": 10.889, "positions_angstrom": {"In": [[0.634, 6.256, 9.424], [10.163, 0.138, 7.603], [6.831, 4.768, 1.314], [1.544, 4.976, 4.024], [9.184, 8.657, 10.004], [8.866, 8.017, 6.88], [7.532, 2.331, 7.468], [4.801, 5.652, 3.883], [6.242, 7.879, 1.104], [10.828, 3.268, 8.323], [0.046, 0.804, 10.7], [1.245, 9.02, 10.876], [6.156, 10.727, 2.903], [8.326, 5.364, 9.033], [5.357, 2.647, 10.249], [10.885, 3.869, 0.748], [9.144, 5.787, 3.458], [6.438, 10.3, 9.341], [3.794, 2.823, 2.556], [2.586, 5.987, 6.796], [0.631, 8.683, 4.576], [3.41, 6.102, 0.855], [3.797, 0.861, 7.899], [3.543, 0.43, 4.769]], "O": [[10.621, 1.97, 1.705], [2.13, 7.745, 1.479], [4.606, 7.36, 10.472], [7.356, 6.367, 2.547], [7.744, 1.123, 3.492], [9.966, 9.986, 0.617], [6.096, 0.777, 7.65], [5.693, 8.882, 7.869], [8.939, 1.315, 6.191], [1.75, 10.787, 1.004], [9.712, 7.094, 8.559], [10.16, 7.753, 3.178], [10.816, 9.151, 6.518], [2.601, 9.381, 4.083], [8.51, 6.604, 5.233], [8.54, 9.761, 8.287], [1.99, 7.922, 9.242], [3.692, 2.123, 0.615], [8.44, 3.461, 1.052], [7.141, 6.127, 10.594], [4.14, 10.466, 9.563], [9.028, 3.954, 7.238], [1.331, 4.895, 7.986], [9.44, 1.612, 9.171], [4.553, 5.468, 7.83], [3.67, 2.103, 6.151], [3.459, 4.792, 5.287], [5.026, 1.484, 3.545], [7.286, 9.007, 10.679], [7.064, 3.485, 9.206], [0.696, 1.676, 7.228], [7.322, 6.417, 7.548], [5.492, 7.177, 5.118], [10.638, 7.422, 0.101], [3.277, 7.887, 7.018], [6.436, 3.533, 6.021], [0.942, 2.586, 10.149], [2.793, 10.471, 6.647], [4.949, 4.567, 0.214], [7.395, 9.06, 2.663], [1.821, 5.051, 10.866], [3.926, 2.785, 8.751], [4.672, 7.076, 2.342], [10.079, 4.64, 9.864], [3.036, 4.785, 2.591], [5.239, 10.026, 4.819], [5.697, 3.992, 2.973], [1.397, 6.756, 5.069], [0.015, 5.127, 2.441], [4.778, 9.846, 1.59], [6.614, 1.067, 10.726], [0.55, 10.235, 9.172], [0.548, 3.663, 5.179], [8.594, 3.777, 4.026], [2.235, 1.721, 3.679], [7.929, 9.35, 5.505], [10.498, 10.435, 3.691]], "Zn": [[0.413, 6.963, 1.844], [3.975, 8.474, 8.961], [6.61, 2.709, 4.214], [0.908, 0.681, 2.718], [5.549, 7.06, 7.111], [7.157, 7.906, 4.27], [8.866, 0.01, 4.719], [4.57, 3.747, 6.794], [9.321, 9.389, 2.337], [8.173, 2.225, 10.471], [2.649, 3.443, 10.048], [9.689, 3.045, 5.486], [8.942, 2.365, 2.618], [1.652, 9.168, 7.626], [7.647, 5.089, 6.108], [3.476, 8.727, 2.496], [1.783, 2.372, 5.786], [5.422, 5.801, 9.538], [6.363, 10.079, 6.427], [3.66, 0.16, 0.497], [3.972, 8.605, 5.4]]}}, "run_times": ["melt and quench on the learned potential PET-MAD-S 1.6 (with VASP's single points, to correct its pressure), 4 runs (102 to 104 atoms): 2,368 to 4,742 s each on 16 vCPUs (AMD EPYC, Intel Xeon).", "r²SCAN+rVV10 relaxation in VASP, 6 runs (102 to 104 atoms): 780 to 2,290 s each on 16 vCPUs (AMD EPYC, Intel Xeon).", "r²SCAN response to a field in VASP, 4 runs (102 to 104 atoms): 1,815 to 3,767 s each on 16 vCPUs (AMD EPYC, Intel Xeon).", "r²SCAN+rVV10 force constants in VASP, 4 runs (102 to 104 atoms): 1,419 to 2,734 s each on 16 vCPUs (AMD EPYC, Intel Xeon).", "r²SCAN+rVV10 elastic constants in VASP, 6 runs (102 to 104 atoms): 2,547 to 9,538 s each on 16 vCPUs (AMD EPYC, Intel Xeon).", "HSE06 levels in VASP, 4 runs (102 to 104 atoms): 287 to 375 s each on 16 vCPUs (AMD EPYC, Intel Xeon).", "r²SCAN optical spectrum in VASP, 4 runs (102 to 104 atoms): 1,595 to 5,193 s each on 16 vCPUs (AMD EPYC, Intel Xeon).", "melt and quench on the learned potential PET-MAD-S 1.6, 2 runs (102 atoms): 9,605 to 13,929 s each on 4 vCPUs (AMD EPYC)."]}